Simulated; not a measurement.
{"material": "amorphous Ti₀.₆Be₀.₄O₁.₆ on GaN", "family": "amorphous insulators on GaN and silicon carbide", "design": {"channel": "GaN", "host": "Ti", "guest": "Be", "share": 0.4, "nitrogen": 0}, "what": "one periodic stack of amorphous Ti₀.₆Be₀.₄O₁.₆ and GaN(0001), with two interfaces", "formula": "Be18Ga120Ti27H18N120O81", "method": "Quenched from the melt with the learned potential PET-MAD, and partly relaxed in r²SCAN with the channel's inner planes held. The barriers use this stack's line-up, HSE06 edges for the channel, and dielectric-dependent PBE0 edges for the vibrating glass. The channel is two mirrored halves, whose backs are capped with hydrogen and face each other across a gap.", "check_against_measurements": {"summary": "Barriers for holes were compared with 18 photoemission values from three groups, mostly of simple oxides on GaN. A change of insulator within one group's values was 0.63 eV off, against 1.03 eV for predicting no change, but among the metal oxides alone it was hardly better than predicting no change. Barriers for electrons failed the same check (1.6 eV off, no better than no change), and oxynitrides, the interface's own dipole and the other properties are unchecked.", "properties": {"barrier for holes": {"bar": "missed, with an error in a change of 0.63 eV, where 0.5 was allowed and predicting no change gives 1.03", "least_change_taken_as_resolved": "0.65 eV"}}, "failed": {"barrier for electrons": "an error in a change of 1.63 eV, against a bar of 0.50 and 1.60 for predicting no change"}}, "known_limit": "Against 12 measured cases on GaN and SiC, ten of this method's conduction edges were within about 0.8 eV, as often high as low. MgO's was about 3 eV too low, and that of an oxide of Al and Ti 1.5 eV too high. So a change in the barrier for electrons between insulators was no better than predicting none.", "caveats": ["By our own rule, a cell is partly crystallised if its cations' strongest Bragg peak is over half a perfect crystal's. Glassy ones have 0.15 to 0.4 of it, and some lie between.", "The hybrid's gaps of these glasses can miss those of real films by about 2 eV either way. Silica's is 9.9 eV against a measured 8.9 (Afanas'ev and Stesmans, 2000), and MgO's barriers on GaN are 2.3 eV for holes and 0.1 for electrons, against a measured 1.2 and 2.8 (Supardan and colleagues, 2019)."], "against_photoemission": "This very pair wasn't compared. In the check's TiO₂ on GaN, the insulator's conduction edge over the channel's valence edge is 0.53 eV above one group's measured value, and the barrier for holes is 0.34 eV above one group's measured value. This design may miss by another amount.", "quench_ps": 13.8, "partly_crystallised": false, "strongest_bragg_peak_of_the_cations": 0.249, "barriers_ev": {"electrons": 0.989, "holes": 0.909}, "r2scan_gap_at_one_k_point_ev": 2.252, "largest_force_left_ev_angstrom": 0.109, "structure_from_learned_potential": {"lattice_angstrom": [[9.567, 5.524, 0.0], [-9.567, 5.524, 0.0], [0.0, 0.0, 45.458]], "sites_fractional": [["Ga", 0.9942, 0.4978, 0.6137], ["Ga", 0.1611, 0.8299, 0.6167], ["Ga", 0.9888, 0.9906, 0.6152], ["Ga", 0.1591, 0.3336, 0.6169], ["Ga", 0.3313, 0.6669, 0.6188], ["Ga", 0.3264, 0.1625, 0.6178], ["Ga", 0.4931, 0.4901, 0.6188], ["Ga", 0.6615, 0.8267, 0.6142], ["Ga", 0.5037, 0.9959, 0.6192], ["Ga", 0.6641, 0.3349, 0.6173], ["Ga", 0.8268, 0.6617, 0.6167], ["Ga", 0.831, 0.1594, 0.6162], ["N", 0.1656, 0.6651, 0.603], ["N", 0.3339, 0.9976, 0.6049], ["N", 0.1587, 0.1638, 0.6039], ["N", 0.3309, 0.4989, 0.6044], ["N", 0.4945, 0.8279, 0.6025], ["N", 0.4936, 0.3251, 0.603], ["N", 0.6568, 0.6563, 0.6022], ["N", 0.8276, 0.9942, 0.6007], ["N", 0.665, 0.1662, 0.6045], ["N", 0.829, 0.4989, 0.6014], ["N", 0.9949, 0.827, 0.6018], ["N", 0.9925, 0.329, 0.6017], ["Ga", 0.1675, 0.667, 0.5601], ["Ga", 0.3342, 0.0001, 0.5611], ["Ga", 0.1659, 0.1666, 0.5605], ["Ga", 0.3341, 0.5007, 0.5609], ["Ga", 0.4988, 0.8325, 0.56], ["Ga", 0.4994, 0.3326, 0.5604], ["Ga", 0.6652, 0.6646, 0.56], ["Ga", 0.8329, 0.9995, 0.5589], ["Ga", 0.6663, 0.1667, 0.5609], ["Ga", 0.8324, 0.5002, 0.5594], ["Ga", 0.9991, 0.8319, 0.5596], ["Ga", 0.999, 0.3323, 0.5594], ["N", 0.0, 0.5, 0.546], ["N", 0.1667, 0.8333, 0.546], ["N", 0.0, 0.0, 0.546], ["N", 0.1667, 0.3333, 0.546], ["N", 0.3333, 0.6667, 0.546], ["N", 0.3333, 0.1667, 0.546], ["N", 0.5, 0.5, 0.546], ["N", 0.6667, 0.8333, 0.546], ["N", 0.5, 0.0, 0.546], ["N", 0.6667, 0.3333, 0.546], ["N", 0.8333, 0.6667, 0.546], ["N", 0.8333, 0.1667, 0.546], ["Ga", 0.0, 0.5, 0.503], ["Ga", 0.1667, 0.8333, 0.503], ["Ga", 0.0, 0.0, 0.503], ["Ga", 0.1667, 0.3333, 0.503], ["Ga", 0.3333, 0.6667, 0.503], ["Ga", 0.3333, 0.1667, 0.503], ["Ga", 0.5, 0.5, 0.503], ["Ga", 0.6667, 0.8333, 0.503], ["Ga", 0.5, 0.0, 0.503], ["Ga", 0.6667, 0.3333, 0.503], ["Ga", 0.8333, 0.6667, 0.503], ["Ga", 0.8333, 0.1667, 0.503], ["N", 0.1667, 0.6667, 0.4889], ["N", 0.3333, 1.0, 0.4889], ["N", 0.1667, 0.1667, 0.4889], ["N", 0.3333, 0.5, 0.4889], ["N", 0.5, 0.8333, 0.4889], ["N", 0.5, 0.3333, 0.4889], ["N", 0.6667, 0.6667, 0.4889], ["N", 0.8333, 1.0, 0.4889], ["N", 0.6667, 0.1667, 0.4889], ["N", 0.8333, 0.5, 0.4889], ["N", 0.0, 0.8333, 0.4889], ["N", 1.0, 0.3333, 0.4889], ["Ga", 0.1667, 0.6667, 0.4458], ["Ga", 0.3333, 1.0, 0.4458], ["Ga", 0.1667, 0.1667, 0.4458], ["Ga", 0.3333, 0.5, 0.4458], ["Ga", 0.5, 0.8333, 0.4458], ["Ga", 0.5, 0.3333, 0.4458], ["Ga", 0.6667, 0.6667, 0.4458], ["Ga", 0.8333, 1.0, 0.4458], ["Ga", 0.6667, 0.1667, 0.4458], ["Ga", 0.8333, 0.5, 0.4458], ["Ga", 0.0, 0.8333, 0.4458], ["Ga", 1.0, 0.3333, 0.4458], ["N", 0.0, 0.5, 0.4317], ["N", 0.1667, 0.8333, 0.4317], ["N", 0.0, 0.0, 0.4317], ["N", 0.1667, 0.3333, 0.4317], ["N", 0.3333, 0.6667, 0.4317], ["N", 0.3333, 0.1667, 0.4317], ["N", 0.5, 0.5, 0.4317], ["N", 0.6667, 0.8333, 0.4317], ["N", 0.5, 0.0, 0.4317], ["N", 0.6667, 0.3333, 0.4317], ["N", 0.8333, 0.6667, 0.4317], ["N", 0.8333, 0.1667, 0.4317], ["Ga", 0.0, 0.5, 0.3887], ["Ga", 0.1667, 0.8333, 0.3887], ["Ga", 0.0, 0.0, 0.3887], ["Ga", 0.1667, 0.3333, 0.3887], ["Ga", 0.3333, 0.6667, 0.3887], ["Ga", 0.3333, 0.1667, 0.3887], ["Ga", 0.5, 0.5, 0.3887], ["Ga", 0.6667, 0.8333, 0.3887], ["Ga", 0.5, 0.0, 0.3887], ["Ga", 0.6667, 0.3333, 0.3887], ["Ga", 0.8333, 0.6667, 0.3887], ["Ga", 0.8333, 0.1667, 0.3887], ["N", 0.1667, 0.6667, 0.3746], ["N", 0.3333, 1.0, 0.3746], ["N", 0.1667, 0.1667, 0.3746], ["N", 0.3333, 0.5, 0.3746], ["N", 0.5, 0.8333, 0.3746], ["N", 0.5, 0.3333, 0.3746], ["N", 0.6667, 0.6667, 0.3746], ["N", 0.8333, 1.0, 0.3746], ["N", 0.6667, 0.1667, 0.3746], ["N", 0.8333, 0.5, 0.3746], ["N", 0.0, 0.8333, 0.3746], ["N", 1.0, 0.3333, 0.3746], ["H", 0.3333, 1.0, 0.3522], ["H", 0.1667, 0.1667, 0.3522], ["H", 0.3333, 0.5, 0.3522], ["H", 0.5, 0.8333, 0.3522], ["H", 0.6667, 0.6667, 0.3522], ["H", 0.6667, 0.1667, 0.3522], ["H", 0.8333, 0.5, 0.3522], ["H", 0.0, 0.8333, 0.3522], ["H", 1.0, 0.3333, 0.3522], ["Ga", 0.0056, 0.5019, 0.0002], ["Ga", 0.1709, 0.841, 0.999], ["Ga", 0.9993, 0.003, 0.0008], ["Ga", 0.1693, 0.335, 0.0029], ["Ga", 0.3376, 0.6711, 0.0006], ["Ga", 0.3332, 0.1727, 0.0], ["Ga", 0.5054, 0.507, 0.0032], ["Ga", 0.6732, 0.8406, 0.0013], ["Ga", 0.502, 0.0081, 0.9988], ["Ga", 0.6698, 0.336, 0.9994], ["Ga", 0.834, 0.668, 0.0006], ["Ga", 0.8336, 0.1711, 0.0018], ["N", 0.1695, 0.6733, 0.0133], ["N", 0.3356, 0.0068, 0.0138], ["N", 0.1674, 0.1683, 0.0153], ["N", 0.3376, 0.5053, 0.0156], ["N", 0.5027, 0.8399, 0.013], ["N", 0.5027, 0.3359, 0.014], ["N", 0.6707, 0.6728, 0.0153], ["N", 0.838, 0.0078, 0.0155], ["N", 0.6652, 0.1698, 0.0148], ["N", 0.8377, 0.501, 0.0136], ["N", 0.0012, 0.8343, 0.0135], ["N", 0.0032, 0.336, 0.0154], ["Ga", 0.1668, 0.6677, 0.0567], ["Ga", 0.3339, 0.0009, 0.0568], ["Ga", 0.1669, 0.1666, 0.0577], ["Ga", 0.3338, 0.5009, 0.058], ["Ga", 0.5004, 0.8346, 0.0567], ["Ga", 0.5003, 0.3327, 0.0572], ["Ga", 0.6677, 0.6678, 0.0578], ["Ga", 0.8345, 0.0015, 0.0578], ["Ga", 0.666, 0.1669, 0.0573], ["Ga", 0.8339, 0.4996, 0.0568], ["Ga", 0.0005, 0.8333, 0.0568], ["Ga", 0.0001, 0.3336, 0.0577], ["N", 0.0, 0.5, 0.0712], ["N", 0.1667, 0.8333, 0.0712], ["N", 0.0, 0.0, 0.0712], ["N", 0.1667, 0.3333, 0.0712], ["N", 0.3333, 0.6667, 0.0712], ["N", 0.3333, 0.1667, 0.0712], ["N", 0.5, 0.5, 0.0712], ["N", 0.6667, 0.8333, 0.0712], ["N", 0.5, 0.0, 0.0712], ["N", 0.6667, 0.3333, 0.0712], ["N", 0.8333, 0.6667, 0.0712], ["N", 0.8333, 0.1667, 0.0712], ["Ga", 0.0, 0.5, 0.1143], ["Ga", 0.1667, 0.8333, 0.1143], ["Ga", 0.0, 0.0, 0.1143], ["Ga", 0.1667, 0.3333, 0.1143], ["Ga", 0.3333, 0.6667, 0.1143], ["Ga", 0.3333, 0.1667, 0.1143], ["Ga", 0.5, 0.5, 0.1143], ["Ga", 0.6667, 0.8333, 0.1143], ["Ga", 0.5, 0.0, 0.1143], ["Ga", 0.6667, 0.3333, 0.1143], ["Ga", 0.8333, 0.6667, 0.1143], ["Ga", 0.8333, 0.1667, 0.1143], ["N", 0.1667, 0.6667, 0.1284], ["N", 0.3333, 1.0, 0.1284], ["N", 0.1667, 0.1667, 0.1284], ["N", 0.3333, 0.5, 0.1284], ["N", 0.5, 0.8333, 0.1284], ["N", 0.5, 0.3333, 0.1284], ["N", 0.6667, 0.6667, 0.1284], ["N", 0.8333, 1.0, 0.1284], ["N", 0.6667, 0.1667, 0.1284], ["N", 0.8333, 0.5, 0.1284], ["N", 0.0, 0.8333, 0.1284], ["N", 1.0, 0.3333, 0.1284], ["Ga", 0.1667, 0.6667, 0.1714], ["Ga", 0.3333, 1.0, 0.1714], ["Ga", 0.1667, 0.1667, 0.1714], ["Ga", 0.3333, 0.5, 0.1714], ["Ga", 0.5, 0.8333, 0.1714], ["Ga", 0.5, 0.3333, 0.1714], ["Ga", 0.6667, 0.6667, 0.1714], ["Ga", 0.8333, 1.0, 0.1714], ["Ga", 0.6667, 0.1667, 0.1714], ["Ga", 0.8333, 0.5, 0.1714], ["Ga", 0.0, 0.8333, 0.1714], ["Ga", 1.0, 0.3333, 0.1714], ["N", 0.0, 0.5, 0.1855], ["N", 0.1667, 0.8333, 0.1855], ["N", 0.0, 0.0, 0.1855], ["N", 0.1667, 0.3333, 0.1855], ["N", 0.3333, 0.6667, 0.1855], ["N", 0.3333, 0.1667, 0.1855], ["N", 0.5, 0.5, 0.1855], ["N", 0.6667, 0.8333, 0.1855], ["N", 0.5, 0.0, 0.1855], ["N", 0.6667, 0.3333, 0.1855], ["N", 0.8333, 0.6667, 0.1855], ["N", 0.8333, 0.1667, 0.1855], ["Ga", 0.0, 0.5, 0.2285], ["Ga", 0.1667, 0.8333, 0.2285], ["Ga", 0.0, 0.0, 0.2285], ["Ga", 0.1667, 0.3333, 0.2285], ["Ga", 0.3333, 0.6667, 0.2285], ["Ga", 0.3333, 0.1667, 0.2285], ["Ga", 0.5, 0.5, 0.2285], ["Ga", 0.6667, 0.8333, 0.2285], ["Ga", 0.5, 0.0, 0.2285], ["Ga", 0.6667, 0.3333, 0.2285], ["Ga", 0.8333, 0.6667, 0.2285], ["Ga", 0.8333, 0.1667, 0.2285], ["N", 0.1667, 0.6667, 0.2426], ["N", 0.3333, 1.0, 0.2426], ["N", 0.1667, 0.1667, 0.2426], ["N", 0.3333, 0.5, 0.2426], ["N", 0.5, 0.8333, 0.2426], ["N", 0.5, 0.3333, 0.2426], ["N", 0.6667, 0.6667, 0.2426], ["N", 0.8333, 1.0, 0.2426], ["N", 0.6667, 0.1667, 0.2426], ["N", 0.8333, 0.5, 0.2426], ["N", 0.0, 0.8333, 0.2426], ["N", 1.0, 0.3333, 0.2426], ["H", 0.3333, 1.0, 0.2651], ["H", 0.1667, 0.1667, 0.2651], ["H", 0.3333, 0.5, 0.2651], ["H", 0.5, 0.8333, 0.2651], ["H", 0.6667, 0.6667, 0.2651], ["H", 0.6667, 0.1667, 0.2651], ["H", 0.8333, 0.5, 0.2651], ["H", 0.0, 0.8333, 0.2651], ["H", 1.0, 0.3333, 0.2651], ["O", 0.8107, 0.878, 0.897], ["Ti", 0.121, 0.0393, 0.6791], ["O", 0.5251, 0.7337, 0.9211], ["O", 0.9004, 0.0868, 0.8007], ["Ti", 0.4683, 0.9759, 0.7314], ["Be", 0.2346, 0.7649, 0.8432], ["Ti", 0.1085, 0.7218, 0.7961], ["O", 0.8203, 0.0805, 0.7101], ["Ti", 0.0773, 0.2269, 0.7896], ["O", 0.2849, 0.8666, 0.8122], ["O", 0.2963, 0.165, 0.6585], ["Ti", 0.7586, 0.7112, 0.877], ["O", 0.1862, 0.8164, 0.8713], ["Ti", 0.7663, 0.471, 0.7607], ["O", 0.3139, 0.6818, 0.6609], ["O", 0.3672, 0.766, 0.8593], ["Ti", 0.6907, 0.9525, 0.6824], ["Be", 0.834, 0.4045, 0.6683], ["Be", 0.8117, 0.8045, 0.6667], ["Ti", 0.4315, 0.1874, 0.8884], ["O", 0.4293, 0.6531, 0.805], ["O", 0.6012, 0.0706, 0.8082], ["O", 0.3458, 0.8224, 0.9188], ["O", 0.6664, 0.3443, 0.9576], ["O", 0.5017, 0.0349, 0.9581], ["O", 0.7852, 0.4151, 0.8595], ["O", 0.1376, 0.3768, 0.655], ["O", 0.2071, 0.8923, 0.9587], ["Ti", 0.1418, 0.5233, 0.6755], ["Be", 0.6607, 0.509, 0.6679], ["O", 0.6135, 0.1381, 0.7256], ["O", 0.1019, 0.9221, 0.7094], ["O", 0.0808, 0.9625, 0.9034], ["O", 0.9999, 0.7886, 0.8039], ["O", 0.2598, 0.5869, 0.7515], ["O", 0.8186, 0.2075, 0.9631], ["O", 0.3494, 0.0352, 0.7488], ["Be", 0.3935, 0.7275, 0.9327], ["O", 0.8443, 0.3852, 0.741], ["O", 0.6878, 0.8286, 0.6538], ["O", 0.5356, 0.8579, 0.7044], ["O", 0.6545, 0.5222, 0.7034], ["Ti", 0.7404, 0.0423, 0.8231], ["O", 0.2924, 0.2555, 0.8773], ["Be", 0.7601, 0.2589, 0.7196], ["O", 0.5021, 0.3779, 0.8414], ["Ti", 0.6637, 0.1681, 0.9336], ["Be", 0.0845, 0.4695, 0.836], ["Be", 0.9151, 0.7732, 0.8301], ["O", 0.0994, 0.6245, 0.7062], ["O", 0.7218, 0.8764, 0.9633], ["O", 0.0903, 0.3521, 0.8189], ["O", 0.0912, 0.3996, 0.7073], ["O", 0.7507, 0.4299, 0.7994], ["Ti", 0.7086, 0.683, 0.7257], ["O", 0.5682, 0.6354, 0.87], ["O", 0.8556, 0.3222, 0.9165], ["O", 0.0354, 0.4788, 0.9603], ["Ti", 0.6882, 0.881, 0.9255], ["Ti", 0.3542, 0.373, 0.9419], ["O", 0.6463, 0.861, 0.8359], ["O", 0.7534, 0.5917, 0.9031], ["O", 0.3122, 0.4605, 0.9132], ["O", 0.0881, 0.1624, 0.6945], ["Be", 0.1837, 0.499, 0.9553], ["O", 0.6743, 0.0327, 0.9155], ["O", 0.0351, 0.3984, 0.8671], ["Be", 0.5449, 0.3936, 0.7199], ["Ti", 0.4115, 0.452, 0.8808], ["Be", 0.9669, 0.979, 0.8832], ["Ti", 0.6904, 0.4558, 0.8337], ["O", 0.4929, 0.4459, 0.6584], ["O", 0.4129, 0.1925, 0.7969], ["O", 0.5726, 0.369, 0.752], ["O", 0.957, 0.8477, 0.8602], ["O", 0.1152, 0.6188, 0.8279], ["O", 0.7674, 0.6468, 0.8371], ["Ti", 0.1539, 0.8036, 0.6946], ["Ti", 0.1462, 0.277, 0.8539], ["O", 0.4752, 0.8709, 0.7622], ["O", 0.6033, 0.2202, 0.9002], ["O", 0.0123, 0.1237, 0.8693], ["O", 0.1462, 0.8394, 0.6567], ["O", 0.7964, 0.6304, 0.9613], ["Ti", 0.0712, 0.4804, 0.743], ["Ti", 0.4329, 0.6922, 0.7654], ["O", 0.3042, 0.1936, 0.9588], ["O", 0.8339, 0.3034, 0.6899], ["O", 0.0252, 0.0058, 0.961], ["O", 0.7805, 0.1503, 0.855], ["Be", 0.4253, 0.8398, 0.6779], ["O", 0.4004, 0.2834, 0.7105], ["Ti", 0.3655, 0.2037, 0.7534], ["O", 0.7827, 0.8276, 0.7007], ["Be", 0.0906, 0.8709, 0.8783], ["O", 0.2137, 0.2232, 0.8217], ["O", 0.5385, 0.964, 0.6573], ["O", 0.2122, 0.2054, 0.7642], ["Be", 0.3718, 0.2659, 0.8217], ["O", 0.5138, 0.4991, 0.9617], ["O", 0.3415, 0.8941, 0.6987], ["Be", 0.3934, 0.3047, 0.6762], ["Ti", 0.1629, 0.0147, 0.9399], ["O", 0.8135, 0.6504, 0.7518], ["O", 0.3146, 0.6429, 0.9605], ["O", 0.3411, 0.0563, 0.9154], ["Be", 0.9204, 0.3426, 0.9467], ["O", 0.4895, 0.374, 0.913], ["O", 0.3136, 0.4886, 0.8546], ["O", 0.9657, 0.9439, 0.6551], ["O", 0.0396, 0.327, 0.7633], ["Be", 0.3079, 0.8114, 0.8869], ["Ti", 0.9515, 0.2157, 0.6884], ["Ti", 0.6703, 0.4965, 0.9392], ["O", 0.5603, 0.6621, 0.7464], ["Be", 0.3579, 0.9456, 0.9379], ["O", 0.4201, 0.0983, 0.8523], ["Ti", 0.8517, 0.3107, 0.8762], ["Ti", 0.4741, 0.7005, 0.8426], ["O", 0.1967, 0.3667, 0.9626], ["Ti", 0.4317, 0.0516, 0.8148], ["O", 0.8461, 0.1218, 0.6552], ["O", 0.0316, 0.6024, 0.7665], ["O", 0.696, 0.3875, 0.6565], ["O", 0.984, 0.5047, 0.6546], ["O", 0.7904, 0.6579, 0.6563]]}, "structure_after_r2scan": {"lattice_angstrom": [[9.567, 5.524, 0.0], [-9.567, 5.524, 0.0], [0.0, 0.0, 45.458]], "sites_fractional": [["Ga", 0.995, 0.5006, 0.6135], ["Ga", 0.161, 0.831, 0.6171], ["Ga", 0.9891, 0.9909, 0.6164], ["Ga", 0.1567, 0.3342, 0.6178], ["Ga", 0.3296, 0.6657, 0.6188], ["Ga", 0.3265, 0.1635, 0.6179], ["Ga", 0.4933, 0.4893, 0.6197], ["Ga", 0.6636, 0.8276, 0.6164], ["Ga", 0.5019, 0.9966, 0.6181], ["Ga", 0.6652, 0.3352, 0.6172], ["Ga", 0.8262, 0.662, 0.6172], ["Ga", 0.8321, 0.1615, 0.6153], ["N", 0.1668, 0.6676, 0.6029], ["N", 0.333, 0.9984, 0.6047], ["N", 0.1579, 0.1646, 0.6045], ["N", 0.3298, 0.4977, 0.6052], ["N", 0.496, 0.8275, 0.6033], ["N", 0.4942, 0.3259, 0.6031], ["N", 0.656, 0.6577, 0.603], ["N", 0.8277, 0.9935, 0.6013], ["N", 0.665, 0.1661, 0.604], ["N", 0.8288, 0.5002, 0.6013], ["N", 0.9946, 0.8279, 0.6024], ["N", 0.9933, 0.3318, 0.6015], ["Ga", 0.1677, 0.6676, 0.56], ["Ga", 0.3338, 0.0002, 0.5609], ["Ga", 0.1653, 0.1666, 0.5608], ["Ga", 0.3338, 0.5003, 0.5613], ["Ga", 0.4995, 0.8322, 0.5604], ["Ga", 0.4994, 0.3328, 0.5605], ["Ga", 0.6649, 0.6651, 0.5605], ["Ga", 0.8328, 0.9989, 0.5593], ["Ga", 0.6663, 0.167, 0.5606], ["Ga", 0.8324, 0.5005, 0.5593], ["Ga", 0.9989, 0.832, 0.56], ["Ga", 0.9994, 0.3329, 0.5593], ["N", 0.0, 0.5, 0.546], ["N", 0.1667, 0.8333, 0.546], ["N", 0.0, 0.0, 0.546], ["N", 0.1667, 0.3333, 0.546], ["N", 0.3333, 0.6667, 0.546], ["N", 0.3333, 0.1667, 0.546], ["N", 0.5, 0.5, 0.546], ["N", 0.6667, 0.8333, 0.546], ["N", 0.5, 0.0, 0.546], ["N", 0.6667, 0.3333, 0.546], ["N", 0.8333, 0.6667, 0.546], ["N", 0.8333, 0.1667, 0.546], ["Ga", 0.0, 0.5, 0.503], ["Ga", 0.1667, 0.8333, 0.503], ["Ga", 0.0, 0.0, 0.503], ["Ga", 0.1667, 0.3333, 0.503], ["Ga", 0.3333, 0.6667, 0.503], ["Ga", 0.3333, 0.1667, 0.503], ["Ga", 0.5, 0.5, 0.503], ["Ga", 0.6667, 0.8333, 0.503], ["Ga", 0.5, 0.0, 0.503], ["Ga", 0.6667, 0.3333, 0.503], ["Ga", 0.8333, 0.6667, 0.503], ["Ga", 0.8333, 0.1667, 0.503], ["N", 0.1667, 0.6667, 0.4889], ["N", 0.3333, 1.0, 0.4889], ["N", 0.1667, 0.1667, 0.4889], ["N", 0.3333, 0.5, 0.4889], ["N", 0.5, 0.8333, 0.4889], ["N", 0.5, 0.3333, 0.4889], ["N", 0.6667, 0.6667, 0.4889], ["N", 0.8333, 1.0, 0.4889], ["N", 0.6667, 0.1667, 0.4889], ["N", 0.8333, 0.5, 0.4889], ["N", 0.0, 0.8333, 0.4889], ["N", 1.0, 0.3333, 0.4889], ["Ga", 0.1667, 0.6667, 0.4458], ["Ga", 0.3333, 1.0, 0.4458], ["Ga", 0.1667, 0.1667, 0.4458], ["Ga", 0.3333, 0.5, 0.4458], ["Ga", 0.5, 0.8333, 0.4458], ["Ga", 0.5, 0.3333, 0.4458], ["Ga", 0.6667, 0.6667, 0.4458], ["Ga", 0.8333, 1.0, 0.4458], ["Ga", 0.6667, 0.1667, 0.4458], ["Ga", 0.8333, 0.5, 0.4458], ["Ga", 0.0, 0.8333, 0.4458], ["Ga", 1.0, 0.3333, 0.4458], ["N", 0.0, 0.5, 0.4317], ["N", 0.1667, 0.8333, 0.4317], ["N", 0.0, 0.0, 0.4317], ["N", 0.1667, 0.3333, 0.4317], ["N", 0.3333, 0.6667, 0.4317], ["N", 0.3333, 0.1667, 0.4317], ["N", 0.5, 0.5, 0.4317], ["N", 0.6667, 0.8333, 0.4317], ["N", 0.5, 0.0, 0.4317], ["N", 0.6667, 0.3333, 0.4317], ["N", 0.8333, 0.6667, 0.4317], ["N", 0.8333, 0.1667, 0.4317], ["Ga", 0.0, 0.5, 0.3887], ["Ga", 0.1667, 0.8333, 0.3887], ["Ga", 0.0, 0.0, 0.3887], ["Ga", 0.1667, 0.3333, 0.3887], ["Ga", 0.3333, 0.6667, 0.3887], ["Ga", 0.3333, 0.1667, 0.3887], ["Ga", 0.5, 0.5, 0.3887], ["Ga", 0.6667, 0.8333, 0.3887], ["Ga", 0.5, 0.0, 0.3887], ["Ga", 0.6667, 0.3333, 0.3887], ["Ga", 0.8333, 0.6667, 0.3887], ["Ga", 0.8333, 0.1667, 0.3887], ["N", 0.1667, 0.6667, 0.3746], ["N", 0.3333, 1.0, 0.3746], ["N", 0.1667, 0.1667, 0.3746], ["N", 0.3333, 0.5, 0.3746], ["N", 0.5, 0.8333, 0.3746], ["N", 0.5, 0.3333, 0.3746], ["N", 0.6667, 0.6667, 0.3746], ["N", 0.8333, 1.0, 0.3746], ["N", 0.6667, 0.1667, 0.3746], ["N", 0.8333, 0.5, 0.3746], ["N", 0.0, 0.8333, 0.3746], ["N", 1.0, 0.3333, 0.3746], ["H", 0.3333, 1.0, 0.3522], ["H", 0.1667, 0.1667, 0.3522], ["H", 0.3333, 0.5, 0.3522], ["H", 0.5, 0.8333, 0.3522], ["H", 0.6667, 0.6667, 0.3522], ["H", 0.6667, 0.1667, 0.3522], ["H", 0.8333, 0.5, 0.3522], ["H", 0.0, 0.8333, 0.3522], ["H", 1.0, 0.3333, 0.3522], ["Ga", 0.0081, 0.5021, 0.9998], ["Ga", 0.1742, 0.8409, 0.9989], ["Ga", 0.002, 0.0023, 0.9994], ["Ga", 0.1714, 0.3344, 0.002], ["Ga", 0.3401, 0.6709, 0.0005], ["Ga", 0.3352, 0.1724, 0.9996], ["Ga", 0.5064, 0.5053, 0.0026], ["Ga", 0.6758, 0.8405, 0.0014], ["Ga", 0.5057, 0.0087, 0.9985], ["Ga", 0.6721, 0.3353, 0.9992], ["Ga", 0.8348, 0.6672, 0.9996], ["Ga", 0.8366, 0.1711, 0.0017], ["N", 0.172, 0.6731, 0.0133], ["N", 0.3389, 0.0074, 0.0136], ["N", 0.1691, 0.1678, 0.0148], ["N", 0.3392, 0.5043, 0.0153], ["N", 0.5053, 0.8402, 0.0129], ["N", 0.5049, 0.3353, 0.0139], ["N", 0.6718, 0.6715, 0.015], ["N", 0.8417, 0.0081, 0.0153], ["N", 0.6686, 0.1701, 0.0147], ["N", 0.8398, 0.5012, 0.0133], ["N", 0.0031, 0.8337, 0.0129], ["N", 0.006, 0.3365, 0.0152], ["Ga", 0.1669, 0.6677, 0.0567], ["Ga", 0.3344, 0.0013, 0.0566], ["Ga", 0.1667, 0.1665, 0.0573], ["Ga", 0.3339, 0.5006, 0.0577], ["Ga", 0.5007, 0.8347, 0.0566], ["Ga", 0.5005, 0.3326, 0.057], ["Ga", 0.6677, 0.6675, 0.0576], ["Ga", 0.8353, 0.0017, 0.0575], ["Ga", 0.6663, 0.167, 0.0572], ["Ga", 0.8342, 0.4998, 0.0566], ["Ga", 0.0005, 0.8333, 0.0564], ["Ga", 0.0006, 0.3336, 0.0575], ["N", 0.0, 0.5, 0.0712], ["N", 0.1667, 0.8333, 0.0712], ["N", 0.0, 0.0, 0.0712], ["N", 0.1667, 0.3333, 0.0712], ["N", 0.3333, 0.6667, 0.0712], ["N", 0.3333, 0.1667, 0.0712], ["N", 0.5, 0.5, 0.0712], ["N", 0.6667, 0.8333, 0.0712], ["N", 0.5, 0.0, 0.0712], ["N", 0.6667, 0.3333, 0.0712], ["N", 0.8333, 0.6667, 0.0712], ["N", 0.8333, 0.1667, 0.0712], ["Ga", 0.0, 0.5, 0.1143], ["Ga", 0.1667, 0.8333, 0.1143], ["Ga", 0.0, 0.0, 0.1143], ["Ga", 0.1667, 0.3333, 0.1143], ["Ga", 0.3333, 0.6667, 0.1143], ["Ga", 0.3333, 0.1667, 0.1143], ["Ga", 0.5, 0.5, 0.1143], ["Ga", 0.6667, 0.8333, 0.1143], ["Ga", 0.5, 0.0, 0.1143], ["Ga", 0.6667, 0.3333, 0.1143], ["Ga", 0.8333, 0.6667, 0.1143], ["Ga", 0.8333, 0.1667, 0.1143], ["N", 0.1667, 0.6667, 0.1284], ["N", 0.3333, 1.0, 0.1284], ["N", 0.1667, 0.1667, 0.1284], ["N", 0.3333, 0.5, 0.1284], ["N", 0.5, 0.8333, 0.1284], ["N", 0.5, 0.3333, 0.1284], ["N", 0.6667, 0.6667, 0.1284], ["N", 0.8333, 1.0, 0.1284], ["N", 0.6667, 0.1667, 0.1284], ["N", 0.8333, 0.5, 0.1284], ["N", 0.0, 0.8333, 0.1284], ["N", 1.0, 0.3333, 0.1284], ["Ga", 0.1667, 0.6667, 0.1714], ["Ga", 0.3333, 1.0, 0.1714], ["Ga", 0.1667, 0.1667, 0.1714], ["Ga", 0.3333, 0.5, 0.1714], ["Ga", 0.5, 0.8333, 0.1714], ["Ga", 0.5, 0.3333, 0.1714], ["Ga", 0.6667, 0.6667, 0.1714], ["Ga", 0.8333, 1.0, 0.1714], ["Ga", 0.6667, 0.1667, 0.1714], ["Ga", 0.8333, 0.5, 0.1714], ["Ga", 0.0, 0.8333, 0.1714], ["Ga", 1.0, 0.3333, 0.1714], ["N", 0.0, 0.5, 0.1855], ["N", 0.1667, 0.8333, 0.1855], ["N", 0.0, 0.0, 0.1855], ["N", 0.1667, 0.3333, 0.1855], ["N", 0.3333, 0.6667, 0.1855], ["N", 0.3333, 0.1667, 0.1855], ["N", 0.5, 0.5, 0.1855], ["N", 0.6667, 0.8333, 0.1855], ["N", 0.5, 0.0, 0.1855], ["N", 0.6667, 0.3333, 0.1855], ["N", 0.8333, 0.6667, 0.1855], ["N", 0.8333, 0.1667, 0.1855], ["Ga", 0.0, 0.5, 0.2285], ["Ga", 0.1667, 0.8333, 0.2285], ["Ga", 0.0, 0.0, 0.2285], ["Ga", 0.1667, 0.3333, 0.2285], ["Ga", 0.3333, 0.6667, 0.2285], ["Ga", 0.3333, 0.1667, 0.2285], ["Ga", 0.5, 0.5, 0.2285], ["Ga", 0.6667, 0.8333, 0.2285], ["Ga", 0.5, 0.0, 0.2285], ["Ga", 0.6667, 0.3333, 0.2285], ["Ga", 0.8333, 0.6667, 0.2285], ["Ga", 0.8333, 0.1667, 0.2285], ["N", 0.1667, 0.6667, 0.2426], ["N", 0.3333, 1.0, 0.2426], ["N", 0.1667, 0.1667, 0.2426], ["N", 0.3333, 0.5, 0.2426], ["N", 0.5, 0.8333, 0.2426], ["N", 0.5, 0.3333, 0.2426], ["N", 0.6667, 0.6667, 0.2426], ["N", 0.8333, 1.0, 0.2426], ["N", 0.6667, 0.1667, 0.2426], ["N", 0.8333, 0.5, 0.2426], ["N", 0.0, 0.8333, 0.2426], ["N", 1.0, 0.3333, 0.2426], ["H", 0.3333, 1.0, 0.2651], ["H", 0.1667, 0.1667, 0.2651], ["H", 0.3333, 0.5, 0.2651], ["H", 0.5, 0.8333, 0.2651], ["H", 0.6667, 0.6667, 0.2651], ["H", 0.6667, 0.1667, 0.2651], ["H", 0.8333, 0.5, 0.2651], ["H", 0.0, 0.8333, 0.2651], ["H", 1.0, 0.3333, 0.2651], ["O", 0.8204, 0.8455, 0.8992], ["Ti", 0.1263, 0.0408, 0.6798], ["O", 0.5376, 0.731, 0.9219], ["O", 0.9215, 0.0706, 0.8028], ["Ti", 0.481, 0.9675, 0.7293], ["Be", 0.264, 0.7539, 0.843], ["Ti", 0.1337, 0.6686, 0.7964], ["O", 0.8247, 0.0964, 0.7089], ["Ti", 0.1044, 0.2042, 0.7921], ["O", 0.3089, 0.844, 0.8116], ["O", 0.2975, 0.1653, 0.6585], ["Ti", 0.7693, 0.686, 0.8766], ["O", 0.2058, 0.7989, 0.8707], ["Ti", 0.7818, 0.4406, 0.7644], ["O", 0.3095, 0.6773, 0.661], ["O", 0.4078, 0.7798, 0.8602], ["Ti", 0.6865, 0.9747, 0.6803], ["Be", 0.8422, 0.4137, 0.6681], ["Be", 0.8114, 0.7997, 0.6702], ["Ti", 0.4461, 0.1876, 0.8878], ["O", 0.4703, 0.6732, 0.8054], ["O", 0.6197, 0.0411, 0.8123], ["O", 0.3641, 0.8253, 0.919], ["O", 0.6742, 0.3403, 0.9574], ["O", 0.514, 0.035, 0.9577], ["O", 0.8354, 0.4206, 0.8581], ["O", 0.123, 0.3702, 0.6562], ["O", 0.2177, 0.8895, 0.9587], ["Ti", 0.1353, 0.5271, 0.6777], ["Be", 0.6621, 0.5046, 0.6685], ["O", 0.6165, 0.127, 0.7166], ["O", 0.1151, 0.9301, 0.7106], ["O", 0.0914, 0.9375, 0.903], ["O", 0.032, 0.7412, 0.808], ["O", 0.2405, 0.6116, 0.7634], ["O", 0.8266, 0.2059, 0.9626], ["O", 0.3642, 0.0204, 0.7486], ["Be", 0.4066, 0.7274, 0.9332], ["O", 0.8494, 0.34, 0.743], ["O", 0.6972, 0.8417, 0.6568], ["O", 0.5403, 0.8516, 0.7024], ["O", 0.6595, 0.505, 0.704], ["Ti", 0.7705, 0.0299, 0.8268], ["O", 0.2809, 0.2435, 0.882], ["Be", 0.7779, 0.2284, 0.7168], ["O", 0.5092, 0.3438, 0.8506], ["Ti", 0.6765, 0.16, 0.9323], ["Be", 0.1746, 0.4645, 0.841], ["Be", 0.9316, 0.7312, 0.8308], ["O", 0.0918, 0.6253, 0.7064], ["O", 0.7317, 0.8755, 0.9638], ["O", 0.1264, 0.3308, 0.8204], ["O", 0.109, 0.4082, 0.7097], ["O", 0.7223, 0.3804, 0.8021], ["Ti", 0.7051, 0.6554, 0.7287], ["O", 0.5792, 0.6173, 0.8711], ["O", 0.8677, 0.3159, 0.9155], ["O", 0.0408, 0.479, 0.9599], ["Ti", 0.704, 0.8723, 0.9256], ["Ti", 0.3581, 0.3684, 0.9406], ["O", 0.6895, 0.8525, 0.8416], ["O", 0.7598, 0.5615, 0.9019], ["O", 0.3275, 0.4679, 0.9122], ["O", 0.096, 0.167, 0.6957], ["Be", 0.1895, 0.4994, 0.9548], ["O", 0.6908, 0.0257, 0.9151], ["O", 0.0797, 0.3702, 0.8699], ["Be", 0.5596, 0.3682, 0.7196], ["Ti", 0.413, 0.4437, 0.8796], ["Be", 0.9704, 0.9389, 0.8835], ["Ti", 0.6991, 0.4263, 0.8375], ["O", 0.4947, 0.4427, 0.6592], ["O", 0.4317, 0.1675, 0.7981], ["O", 0.5871, 0.339, 0.7513], ["O", 0.9661, 0.81, 0.8609], ["O", 0.1657, 0.5965, 0.83], ["O", 0.7731, 0.6171, 0.8362], ["Ti", 0.1566, 0.8064, 0.6949], ["Ti", 0.1402, 0.224, 0.8557], ["O", 0.5051, 0.8733, 0.7606], ["O", 0.6107, 0.2115, 0.899], ["O", 0.995, 0.0705, 0.8672], ["O", 0.152, 0.8494, 0.6572], ["O", 0.7966, 0.6281, 0.9603], ["Ti", 0.0608, 0.4456, 0.7478], ["Ti", 0.4372, 0.6913, 0.7666], ["O", 0.3096, 0.191, 0.9585], ["O", 0.8614, 0.3228, 0.6894], ["O", 0.0339, 0.002, 0.9598], ["O", 0.8048, 0.1514, 0.8565], ["Be", 0.4236, 0.8315, 0.6773], ["O", 0.4109, 0.2681, 0.7106], ["Ti", 0.3882, 0.1901, 0.7547], ["O", 0.7973, 0.7972, 0.7051], ["Be", 0.1046, 0.8451, 0.8783], ["O", 0.2225, 0.174, 0.8257], ["O", 0.5332, 0.9658, 0.6567], ["O", 0.2361, 0.1936, 0.7667], ["Be", 0.378, 0.2013, 0.8286], ["O", 0.5144, 0.4902, 0.9615], ["O", 0.3427, 0.8821, 0.6989], ["Be", 0.4, 0.3005, 0.6773], ["Ti", 0.1723, 0.0074, 0.9389], ["O", 0.8055, 0.6112, 0.755], ["O", 0.3214, 0.6422, 0.9604], ["O", 0.3522, 0.0566, 0.9157], ["Be", 0.9271, 0.342, 0.9463], ["O", 0.4939, 0.3677, 0.9129], ["O", 0.3339, 0.4982, 0.8518], ["O", 0.9685, 0.9468, 0.6568], ["O", 0.0695, 0.3099, 0.765], ["Be", 0.3341, 0.8128, 0.8867], ["Ti", 0.9715, 0.2274, 0.6862], ["Ti", 0.6735, 0.4873, 0.9387], ["O", 0.5415, 0.637, 0.7456], ["Be", 0.371, 0.947, 0.9376], ["O", 0.4079, 0.0859, 0.8507], ["Ti", 0.8971, 0.3144, 0.8754], ["Ti", 0.5065, 0.7052, 0.8437], ["O", 0.2011, 0.3659, 0.9615], ["Ti", 0.4486, 0.0251, 0.8152], ["O", 0.8494, 0.1302, 0.6543], ["O", 0.988, 0.5289, 0.7754], ["O", 0.6998, 0.3847, 0.6564], ["O", 0.9889, 0.5196, 0.6538], ["O", 0.7862, 0.656, 0.6565]]}, "definitions": "The barrier for holes is the channel's valence edge less the insulator's, and that for electrons is the insulator's conduction edge less the channel's. By our own rule, the glass's valence edge passes over one filled level for every 20 anions, which in oxides usually puts it 0.2 to 0.7 eV under the highest, and with nitrogen can put it further. Its conduction edge passes over up to as many empty levels that are spread over fewer than ten atoms.", "run_times": ["r²SCAN and HSE06 on the channel's crystal (4 atoms): 11 s on 16 vCPUs (Intel Xeon).", "melt, quench and vibrations of the glass with PET-MAD, 6 runs (117 atoms): 2,431 to 4,009 s each on 4 vCPUs (AMD EPYC).", "r²SCAN relaxation of the glass in the DFT code, 6 runs (117 atoms): 171 to 417 s each on 16 vCPUs (AMD EPYC).", "levels of the glass in the DFT code, once with HSE06 and twice with dielectric-dependent PBE0, 6 runs (117 atoms): 434 to 1,098 s each on 16 vCPUs (AMD EPYC, Intel Xeon).", "melt and quench of the insulator on the channel with PET-MAD, 10 runs (294 atoms): 985 to 2,356 s each on 16 vCPUs (AMD EPYC, Intel Xeon).", "r²SCAN relaxation of the stack in the DFT code, 10 runs (384 atoms): 344 to 1,113 s each on 16 vCPUs (Intel Xeon)."]}